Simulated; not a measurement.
{"reaction": "SbCl2(SH) → SbCl2 + SH", "what": "Loss of SH from dichloro(sulfanyl)antimony as a radical, in the gas", "ligands": {"SH": "sulfanyl"}, "about": "Each species is calculated as one uncharged molecule in vacuum, in its lowest form found, whatever its form in a real solid, liquid or vapour. Molecules are chosen to fill series, and some have never been made.", "series": ["Loss of SH from MCl2(SH) as a radical, in the gas", "Loss of X from SbCl2X as a radical, in the gas", "Loss of SH from Sb(SH)Z2 as a radical, in the gas"], "method": {"program": "The DFT code, in Gaussian basis sets, with all electrons and scalar relativity (X2C).", "structures": "Shapes, conformers and spins were searched with the learned potential OrbMol-v2. The lowest few of each spin were then relaxed in PBE0-D3(BJ), which also gave the harmonic vibrations. That used x2c-TZVPPall on C and H, and the energies' basis on other atoms.", "energies": "Single points on those structures, each with a search for lower electronic states, in x2c-TZVPPall (quadruple zeta from K on) with added diffuse functions, and with no counterpoise correction. Open shells are unrestricted, and so is a singlet where that lowers it. Each species has the spin that is lowest in ωB97M-V, which is the main method. ωB97M(2) is a double hybrid.", "CCSD(T)": "On restricted Hartree–Fock orbitals, in x2c-TZVPPall, plus MP2's change on going to x2c-QZVPPall with added diffuse functions. Hf to Hg instead have cc-pwCVTZ-PP and cc-pwCVQZ-PP, with core potentials. The valence is correlated, with any shells just under it, and the rest is frozen. It isn't extrapolated to a complete basis.", "thermal_terms": "An ideal gas at 1 bar, of rigid rotors with PBE0-D3(BJ)'s unscaled harmonic vibrations. The entropy of modes under about 100 cm⁻¹ is damped by Grimme's formula. Only one conformer counts, so entropies and free energies of floppy molecules are rough. All the methods share these terms, and the spin–orbit shift.", "charges_and_bond_orders": "Intrinsic charges and spin populations come from the DFT code's own form of intrinsic atomic orbitals, and bond orders are Wiberg–Mayer indices in similar orbitals.", "spin_orbit_coupling": "Its shift is that of self-consistent two-component PBE0, in a triple-zeta basis with spin–orbit core potentials on heavy atoms. A light degenerate radical has its first-order lowering instead, and a free F, Cl or Br atom has its hydride's shift plus that lowering (an atom's from the DFT code's built-in PBE atom)."}, "check_against_measurements": "This reaction counts as unchecked, as the check had too few cases like it. On 36 measured main-group bond enthalpies (nearly all to H, halogens or alkyls, and none of them to Ga or In), ωB97M-V is off by a mean of 10 kJ/mol (3.1%), and passes the marks that were set beforehand.", "check_of_the_search": "Of 139 random reactions that were searched again, with 2.5 times the effort and other random starts, 0 of 263 species and 2 of 32 saddles came out over 4 kJ/mol lower. The largest fall in a barrier was 41 kJ/mol (13%). The reaction enthalpies moved by a mean of 0.1 kJ/mol (0.04%). That leaves out 1 whose repeat hadn't ended.", "products_less_reactants": {"enthalpy_at_298_K_kJ_per_mol": {"ωB97M-V": 251.3, "PBE0-D3(BJ)": 255.1, "r²SCAN-D4": 250.9, "ωB97M(2)": 256.0, "CCSD(T)": 249.2}, "agreement": "The 5 values agree on its sign. They span 7 kJ/mol, or 3% of ωB97M-V's.", "its_parts_kJ_per_mol": {"ωB97M-V electronic energy": 260.7, "spin–orbit shift": -3.6, "PBE0-D3(BJ) zero-point energy": -8.6, "heating to 298 K": 2.8}, "PBE0-D3(BJ)_entropy_at_298_K_J_per_mol_K": 146, "ωB97M-V_Gibbs_energy_at_1_bar_kJ_per_mol": {"298 K": 208, "500 K": 178, "700 K": 148}, "D3(BJ)_dispersion's_part_of_PBE0's_value_kJ_per_mol": 9.3}, "the_broken_bond_in_PBE0-D3(BJ)": {"ligand": "SH", "distances_Å": {"Sb–S": 2.407}, "bond_order": 0.99, "relaxed_force_constant_N_per_m": 187, "ligand's_intrinsic_charge_e": -0.21, "ligand's_Bader_charge_e": -0.37, "electronic_energy_to_part_the_unrelaxed_fragments_kJ_per_mol": 264, "their_relaxation_afterwards_kJ_per_mol": {"the rest": -1, "the ligand": 0}}, "ceilings_on_the_rate": {"method": "A rough ceiling, as no path was searched: the equilibrium constant, times the rate at which the two products would rejoin if every collision of hard spheres 5 Å across did so, and at most kT/h. A barrier to rejoining, a change of spin or the need to line up makes the real rate lower, perhaps by powers of ten. It's the forward rate alone, in the high-pressure limit, so a small molecule at a reactor's pressure can be far slower, and a surface far faster. The rates aren't checked against measurements, and an error of 10 kJ/mol changes one 8-fold at 300 °C. The methods share their entropies, whose error can be tenfold too, and isn't in the spread.", "200 °C": {"log10_of_the_rate_per_s": {"ωB97M-V": -10.2, "PBE0-D3(BJ)": -10.6, "r²SCAN-D4": -10.2, "ωB97M(2)": -10.7, "CCSD(T)": -10.0}, "spread_across_methods_in_powers_of_ten": 0.8, "in_ωB97M-V": {"set_by": "the products' parting", "ΔH_kJ_per_mol": 251, "log10_of_the_prefactor_of_exp(−ΔH/RT)_per_s": 17.5}}, "300 °C": {"log10_of_the_rate_per_s": {"ωB97M-V": -5.4, "PBE0-D3(BJ)": -5.7, "r²SCAN-D4": -5.4, "ωB97M(2)": -5.8, "CCSD(T)": -5.2}, "spread_across_methods_in_powers_of_ten": 0.6, "in_ωB97M-V": {"set_by": "the products' parting", "ΔH_kJ_per_mol": 250, "log10_of_the_prefactor_of_exp(−ΔH/RT)_per_s": 17.4}}, "400 °C": {"log10_of_the_rate_per_s": {"ωB97M-V": -2.0, "PBE0-D3(BJ)": -2.3, "r²SCAN-D4": -2.0, "ωB97M(2)": -2.4, "CCSD(T)": -1.9}, "spread_across_methods_in_powers_of_ten": 0.5, "in_ωB97M-V": {"set_by": "the products' parting", "ΔH_kJ_per_mol": 249, "log10_of_the_prefactor_of_exp(−ΔH/RT)_per_s": 17.3}}}, "species": [{"species": "SbCl2(SH)", "name": "dichloro(sulfanyl)antimony", "formula": "HCl2SSb", "spin": "singlet", "starts_relaxed": {"by the learned potential": 24, "by DFT, until clearly higher": 5}, "in_PBE0-D3(BJ)": {"bonds_to_the_centre": [{"ligand": "Cl", "count": 2, "distances_Å": {"Sb–Cl": 2.346}, "bond_order": 0.84, "relaxed_force_constant_N_per_m": 208, "ligand's_intrinsic_charge_e": -0.37}, {"ligand": "SH", "count": 1, "distances_Å": {"Sb–S": 2.407}, "bond_order": 0.99, "relaxed_force_constant_N_per_m": 187, "ligand's_intrinsic_charge_e": -0.21}], "angles_degrees": {"Cl–Sb–Cl": [96], "Cl–Sb–S": [98]}, "centre's_charge_e": {"intrinsic": 0.95, "Bader": 1.47}, "dipole_moment_D": 1.75, "highest_filled_level_eV": -8.0, "orbital_gap_eV": 6.11, "zero_point_energy_kJ_per_mol": 29.9, "entropy_at_298_K_J_per_mol_K": 359, "strongest_harmonic_infrared_bands_[cm⁻¹,km/mol]": [[146, 6], [188, 19], [351, 120], [371, 27], [2701, 7]], "atoms_Å": "Sb 0.000 0.000 0.000; Cl 0.973 -1.808 1.134; Cl 1.614 1.572 0.651; S -1.685 0.552 1.627; H -0.809 0.528 2.647"}}, {"species": "SbCl2", "name": "antimony dichloride", "formula": "Cl2Sb", "spin": "doublet", "⟨S²⟩_in_ωB97M-V": 0.754, "starts_relaxed": {"by the learned potential": 8, "by DFT, until clearly higher": 3}, "in_PBE0-D3(BJ)": {"bonds_to_the_centre": [{"ligand": "Cl", "count": 2, "distances_Å": {"Sb–Cl": 2.336}, "bond_order": 0.94, "relaxed_force_constant_N_per_m": 220, "ligand's_intrinsic_charge_e": -0.35}], "angles_degrees": {"Cl–Sb–Cl": [98]}, "centre's_charge_e": {"intrinsic": 0.7, "Bader": 1.08}, "centre's_intrinsic_spin_population": 0.9, "dipole_moment_D": 2.43, "highest_filled_level_eV": -6.36, "orbital_gap_eV": 3.0, "zero_point_energy_kJ_per_mol": 5.2, "entropy_at_298_K_J_per_mol_K": 310, "strongest_harmonic_infrared_bands_[cm⁻¹,km/mol]": [[126, 2], [361, 79], [379, 32]], "atoms_Å": "Sb 0.000 0.000 0.000; Cl 1.176 -1.853 0.801; Cl -2.117 -0.566 0.812"}}, {"species": "SH", "name": "sulfanyl radical", "formula": "HS", "smiles": "[SH]", "spin": "doublet", "⟨S²⟩_in_ωB97M-V": 0.753}], "run_times": ["search over shapes, conformers and spins, with the learned potential OrbMol-v2, 3 runs (2 to 5 atoms): 11 to 22 s each on 4 vCPUs (AMD EPYC).", "PBE0-D3(BJ) relaxations and vibrations, in the DFT code, 3 runs (2 to 5 atoms): 5 to 255 s each on 4 vCPUs (AMD EPYC).", "single points in four functionals, with PBE0's charges and bond orders, in the DFT code, 3 runs (2 to 5 atoms): 8 to 45 s each on 4 vCPUs (AMD EPYC).", "PBE0 single points without and with spin–orbit coupling, in the DFT code, 3 runs (2 to 5 atoms): 4 to 18 s each on 4 vCPUs (AMD EPYC).", "CCSD(T) in a triple-zeta basis, and MP2 in a quadruple-zeta one, in the DFT code, 2 runs (3 to 5 atoms): 17 to 21 s each on 8 vCPUs (AMD EPYC).", "CCSD(T) in a triple-zeta basis, and MP2 in a quadruple-zeta one, in the DFT code (2 atoms): 4 s on 4 vCPUs (AMD EPYC).", "PBE0-D3(BJ) single points of the two unrelaxed fragments, in the DFT code (3 atoms): 7 s on 4 vCPUs (AMD EPYC)."]}